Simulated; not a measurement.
{"material": "amorphous Al₈₁Hf₁₉ oxide", "family": "amorphous high-κ oxides", "design": {"base": "Al", "second": "Hf", "second_percent": 19, "third": null, "third_percent": 0, "fourth": null, "fourth_percent": 0, "nitrogen": 0}, "nominal_atomic_percent": {"Al": 31.21, "Hf": 7.32, "O": 61.46}, "method": "One cell of this glass, which learned potentials quenched from the melt and DFT then relaxed. One cell's values scatter about the glass's. Springs kept the hot anions from pairing. So fast a quench leaves more disorder than a real glass has, and the composition may really crystallise or unmix. VASP then calculated the cells in r²SCAN+rVV10 at one k-point, without spin. A cell counts as relaxed if no force is over 0.15 eV/Å. A learned potential proposes how the ions follow a strain or a field, and directions in which it slides are pinned. That can leave one cell's modulus a fifth too high. The moduli are Voigt's averages, an upper bound. Neighbours are counted within 1.32 times the cation's usual distance to its three nearest anions, and their means are over the cations. The mean bond length averages each kind of bond's median. The formation energy is from the elements' crystals and molecules, whose runs had their own cutoff and k-meshes, with no correction. The electrons' responses are plain r²SCAN's. The spectrum is of independent electrons on a finer mesh, with the empty bands raised by HSE06's shift. Tauc's line is fitted where α is 30,000 to 200,000 per cm, and no gap is given where it ends well below the cells' lowest transitions. The index is at 633 nm, from ε∞ in a finite field, with that spectrum's dispersion.", "check_against_measurements": {"summary": "Against measurements on dense films and bulk glasses of oxides and oxynitrides, this method's mean error, and its root-mean-square error in a change, were: density 1% low and 5% (45 cases); Young's modulus 18% low and 21% (29 cases); index 1% high and 3% (34 cases); dielectric constant κ 3% low and 37% (76 cases); Tauc gap 13% low and 23% (31 cases, and 1 with no value). Over amorphous materials of all sorts, they were 1% high and 2% for 50 bond lengths, and 1% high and 13% for 53 coordination numbers. No formation energy or thermal conductivity was compared.", "properties": {"density": {"bar": "met", "least_change_taken_as_resolved": "12%"}, "Young's modulus": {"bar": "missed, with an error in a change of 21% (23% among films), against a bar of 11% and 64% for predicting no change", "least_change_taken_as_resolved": "26%"}, "refractive index": {"bar": "missed, with an error in a change of 4.1% among films, against a bar of 3.5% and 19% for predicting no change", "least_change_taken_as_resolved": "7%"}, "dielectric constant κ": {"bar": "missed, with an error in a change of 37% (45% among films), against a bar of 15% and 90% for predicting no change", "least_change_taken_as_resolved": "57%"}, "Tauc gap": {"bar": "missed, with an error in a change of 23%, against a bar of 9% and 39% for predicting no change", "least_change_taken_as_resolved": "26%"}, "mean bond length": {"bar": "missed, with an error in a change of 2.7% among films, against a bar of 2% and 22% for predicting no change", "least_change_taken_as_resolved": "4%"}, "mean coordination number": {"bar": "missed, with an error in a change of 13% (15% among films), against a bar of 10% and 69% for predicting no change", "least_change_taken_as_resolved": "17%"}}}, "atoms_in_the_cell": {"Al": 32, "Hf": 8, "O": 64}, "density_g_per_cm3": 4.924, "youngs_modulus_gpa": 155.965, "mean_coordination": 5.175, "mean_bond_length_angstrom": 1.911, "formation_energy_ev_per_atom": -3.365, "bulk_modulus_gpa": 116.293, "shear_modulus_gpa": 61.092, "failures": [], "structure_from_the_learned_potential": {"cubic_cell_side_angstrom": 10.405, "positions_angstrom": {"Al": [[0.731, 8.999, 0.195], [8.469, 1.839, 6.702], [1.3, 4.567, 10.373], [6.076, 8.231, 1.602], [6.643, 3.414, 1.156], [0.481, 0.195, 5.307], [3.522, 7.237, 0.781], [4.474, 9.49, 9.384], [2.714, 1.644, 6.864], [3.254, 9.35, 3.9], [1.16, 3.442, 4.652], [3.537, 5.098, 5.432], [7.041, 8.63, 7.401], [2.469, 6.698, 8.415], [9.361, 10.336, 8.586], [4.437, 4.592, 9.93], [1.915, 9.478, 7.939], [4.406, 2.773, 4.879], [7.556, 5.714, 3.251], [3.389, 4.006, 2.158], [5.584, 2.926, 7.433], [9.193, 4.601, 5.929], [9.329, 2.16, 10.401], [0.075, 5.624, 2.726], [5.739, 0.504, 5.818], [0.025, 8.704, 3.328], [0.25, 3.264, 8.069], [8.674, 7.084, 0.612], [6.27, 5.47, 6.21], [7.586, 4.599, 9.17], [8.499, 9.61, 4.916], [4.596, 6.471, 3.236]], "Hf": [[4.41, 8.019, 6.432], [1.364, 1.193, 2.477], [8.268, 10.239, 1.827], [3.192, 1.816, 9.823], [9.786, 6.645, 8.328], [8.659, 2.584, 3.434], [1.139, 6.99, 5.527], [5.189, 1.006, 2.19]], "O": [[8.373, 0.652, 3.828], [4.522, 9.675, 5.248], [4.471, 1.655, 6.572], [4.617, 3.132, 8.897], [0.601, 9.903, 9.051], [3.098, 6.153, 6.839], [6.253, 6.758, 2.652], [1.095, 5.376, 1.42], [5.573, 1.602, 4.27], [3.827, 5.747, 1.804], [6.27, 9.763, 2.41], [9.302, 0.36, 6.259], [2.675, 2.732, 5.404], [6.095, 4.768, 0.045], [7.933, 3.229, 10.265], [4.857, 2.963, 1.593], [3.918, 8.069, 2.754], [9.996, 4.309, 3.85], [1.41, 9.895, 3.765], [3.397, 0.51, 2.926], [0.334, 1.755, 4.333], [7.663, 8.459, 0.845], [3.202, 0.257, 8.543], [9.421, 1.823, 8.233], [4.151, 4.264, 3.811], [4.958, 8.203, 0.242], [9.797, 6.281, 6.281], [5.587, 9.398, 7.971], [1.962, 2.526, 8.19], [3.358, 8.319, 8.189], [2.711, 8.163, 5.21], [0.205, 3.3, 9.909], [7.36, 4.052, 2.686], [2.911, 3.807, 0.276], [4.81, 6.411, 5.013], [1.877, 5.215, 4.795], [8.787, 0.427, 10.233], [2.007, 3.069, 2.845], [1.819, 1.089, 0.592], [7.014, 9.495, 5.824], [1.107, 5.562, 8.883], [7.61, 5.494, 5.037], [1.088, 7.777, 7.582], [7.166, 1.716, 1.824], [10.135, 7.599, 10.216], [9.783, 1.916, 1.798], [1.736, 0.192, 6.516], [4.954, 4.086, 6.086], [8.878, 6.17, 2.123], [2.299, 8.328, 0.24], [10.212, 8.861, 5.201], [6.237, 7.081, 7.001], [8.36, 3.041, 5.447], [6.773, 1.589, 7.017], [6.649, 4.407, 7.674], [8.186, 6.204, 9.583], [8.631, 8.713, 8.099], [8.635, 8.724, 3.331], [3.598, 6.113, 9.653], [4.672, 0.521, 0.178], [10.405, 9.584, 1.713], [0.322, 3.623, 6.305], [0.635, 7.09, 3.515], [9.147, 4.556, 7.96]]}}, "structure_relaxed_by_dft": {"cubic_cell_side_angstrom": 10.379, "positions_angstrom": {"Al": [[0.737, 9.01, 0.184], [8.453, 1.859, 6.712], [1.31, 4.569, 10.344], [6.089, 8.207, 1.567], [6.63, 3.404, 1.151], [0.463, 0.198, 5.308], [3.498, 7.233, 0.794], [4.45, 9.455, 9.364], [2.711, 1.625, 6.871], [3.228, 9.343, 3.898], [1.16, 3.432, 4.642], [3.532, 5.063, 5.406], [7.019, 8.583, 7.394], [2.463, 6.664, 8.381], [9.34, 10.311, 8.508], [4.427, 4.583, 9.929], [1.912, 9.447, 7.913], [4.391, 2.735, 4.88], [7.537, 5.711, 3.238], [3.378, 3.991, 2.166], [5.573, 2.911, 7.428], [9.166, 4.597, 5.902], [9.309, 2.147, 10.331], [0.087, 5.609, 2.717], [5.731, 0.491, 5.823], [0.018, 8.68, 3.315], [0.265, 3.31, 8.059], [8.685, 7.071, 0.611], [6.25, 5.437, 6.195], [7.558, 4.591, 9.159], [8.465, 9.565, 4.896], [4.578, 6.5, 3.223]], "Hf": [[4.398, 7.992, 6.409], [1.345, 1.19, 2.478], [8.259, 10.22, 1.807], [3.186, 1.811, 9.814], [9.751, 6.637, 8.299], [8.634, 2.575, 3.422], [1.14, 6.965, 5.515], [5.18, 0.997, 2.191]], "O": [[8.367, 0.637, 3.834], [4.509, 9.654, 5.233], [4.464, 1.646, 6.562], [4.61, 3.124, 8.892], [0.597, 9.889, 9.007], [3.092, 6.133, 6.806], [6.238, 6.762, 2.646], [1.097, 5.416, 1.394], [5.579, 1.582, 4.27], [3.813, 5.735, 1.815], [6.257, 9.731, 2.39], [9.277, 0.354, 6.313], [2.659, 2.704, 5.401], [6.085, 4.773, 0.053], [7.902, 3.208, 10.233], [4.842, 2.948, 1.565], [3.875, 8.073, 2.732], [9.969, 4.298, 3.839], [1.398, 9.871, 3.757], [3.382, 0.54, 2.947], [0.315, 1.753, 4.331], [7.667, 8.443, 0.816], [3.195, 0.264, 8.511], [9.41, 1.856, 8.238], [4.142, 4.205, 3.809], [4.954, 8.164, 0.229], [9.764, 6.276, 6.248], [5.567, 9.37, 7.944], [1.959, 2.533, 8.18], [3.351, 8.288, 8.165], [2.702, 8.148, 5.193], [0.204, 3.313, 9.905], [7.344, 4.051, 2.676], [2.899, 3.793, 0.292], [4.794, 6.389, 4.987], [1.876, 5.193, 4.769], [8.761, 0.411, 10.178], [1.971, 3.079, 2.837], [1.803, 1.068, 0.592], [6.99, 9.454, 5.817], [1.108, 5.516, 8.824], [7.592, 5.483, 5.019], [1.089, 7.753, 7.562], [7.148, 1.712, 1.835], [10.139, 7.588, 10.182], [9.742, 1.889, 1.776], [1.739, 0.18, 6.492], [4.943, 4.066, 6.078], [8.866, 6.157, 2.12], [2.319, 8.364, 0.226], [10.171, 8.849, 5.184], [6.213, 7.041, 6.99], [8.335, 3.032, 5.436], [6.765, 1.578, 7.021], [6.635, 4.387, 7.659], [8.178, 6.184, 9.576], [8.618, 8.662, 8.068], [8.605, 8.686, 3.308], [3.564, 6.092, 9.645], [4.651, 0.501, 0.185], [0.002, 9.568, 1.71], [0.32, 3.63, 6.287], [0.64, 7.072, 3.509], [9.119, 4.562, 7.936]]}}, "run_times": ["melt and quench on the learned potential PET-MAD-S 1.6 (with VASP's single points, to correct its pressure), 6 runs (101 to 104 atoms): 5,452 to 6,946 s each on 4 vCPUs (AMD EPYC).", "r²SCAN+rVV10 relaxation in VASP, 6 runs (101 to 104 atoms): 208 to 394 s each on 16 vCPUs (AMD EPYC, Intel Xeon).", "r²SCAN response to a field in VASP, 4 runs (101 to 104 atoms): 683 to 1,228 s each on 16 vCPUs (AMD EPYC, Intel Xeon).", "r²SCAN+rVV10 force constants in VASP, 4 runs (101 to 104 atoms): 457 to 746 s each on 16 vCPUs (AMD EPYC, Intel Xeon).", "r²SCAN+rVV10 elastic constants in VASP, 6 runs (101 to 104 atoms): 639 to 912 s each on 16 vCPUs (AMD EPYC, Intel Xeon).", "HSE06 levels in VASP, 4 runs (101 to 104 atoms): 165 to 255 s each on 16 vCPUs (AMD EPYC).", "r²SCAN optical spectrum in VASP, 4 runs (101 to 104 atoms): 338 to 632 s each on 16 vCPUs (AMD EPYC, Intel Xeon)."]}